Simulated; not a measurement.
{"formula": "Au3GaSb", "space_group": "P2_1/m", "property": "plasma frequency and Fermi velocity", "method": {"name": "r²SCAN", "program": "The DFT code and BoltzTraP2 26.3.1", "known_error": "In our tests on 28 metals, its plasma frequencies missed the measured ones by 13% in the median and were mostly too high, most of all in the magnets Fe and FeSn, at 1.7 and 2.6 times the measured."}, "notes": ["BoltzTraP2 interpolated the bands from 5404 irreducible k-points. The sums over the Fermi surface are at 300 K, without spin–orbit coupling. The plasma frequency is Drude's, unscreened. All electrons are taken to have one mean free path λ, which isn't calculated. Correlations that make electrons heavier are left out."], "caution": "The crystal's structure or ground state is in some doubt; see the notes after the results.", "structure": {"cell": {"a": 4.068, "b": 4.406, "c": 13.236, "beta": 102.17}, "sites": [["Au", "2e", 0.0781, 0.25, 0.444], ["Au", "2e", 0.3579, 0.25, 0.9466], ["Au", "2e", 0.458, 0.25, 0.2938], ["Ga", "2e", 0.5975, 0.25, 0.597], ["Sb", "2e", 0.8473, 0.25, 0.1572]], "relaxed_in": "r²SCAN", "starting_structure": "a calculated one from the Alexandria database"}, "values": {"plasma_frequency_eV": 5.26, "rms_fermi_velocity_1e5_m_per_s": 8.89, "resistivity_times_mean_free_path_1e-16_ohm_m2": 16.6, "lowest_plasma_frequency_eV": 3.41, "highest_plasma_frequency_eV": 6.34, "resistivity_times_mean_free_path_along_best_axis_1e-16_ohm_m2": 12.4, "resistivity_times_mean_free_path_along_worst_axis_1e-16_ohm_m2": 35.9}, "ground_state": {"method": "r²SCAN", "program": "dft", "energy_above_hull_meV_per_atom": 79, "magnetic_order": "none"}, "notes_on_the_results": {"notes": ["The plasma frequency is 6.34 eV along b, 5.59 at 3° from the normal to the bc plane and 3.41 at 3° from c, with a root mean square of 5.26. On their own k-mesh, these sums have 0.31 states per eV and atom at the Fermi level.", "The resistivity times λ is 12.4 × 10⁻¹⁶ Ω m² along b, 13.7 at 2° from the normal to the bc plane and 35.9 at 2° from c, with a harmonic mean of 16.6.", "The remaining notes are on the crystal's structure and ground state.", "The crystal's relaxation moved far from the starting structure.", "Started from a learned potential's guess instead, DFT relaxes the crystal into another form, with space group P2_1/m and 21.14 Å³ per atom, which is 7 meV per atom lower, and which the energy above the hull doesn't count."]}, "run_times": {"this_property": ["r²SCAN single point with band energies, 15 runs (10 atoms, 200 k-points): from 15 s (bands at 98 k-points) to 1.9 min (bands at 688 k-points) on 16 vCPUs, summing to 11 min.", "BoltzTraP2, band interpolation and Boltzmann transport, 4 runs (10 atoms, 7 bands): from 10 s (265 irreducible k-points) to 29 s (1,863 irreducible k-points) on 4 vCPUs (AMD EPYC), summing to 65 s.", "BoltzTraP2, band interpolation and Boltzmann transport (10 atoms, 7 bands, 5,404 irreducible k-points): 3.1 min on 32 vCPUs (AMD EPYC).", "Together these used 4.7 vCPU-hours."]}}